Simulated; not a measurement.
{"formula": "Pb2ZrTiO6", "space_group": "R3m", "property": "point defect", "of": {"defect": "Ce on Pb's site", "site": ["Pb", "3a", 0, 0, 0.4975]}, "method": {"name": "r²SCAN supercell at one k-point, searched from several starting structures in PBEsol, corrected for its size, and set against HSE06's band edges, with the energies of the states that are stable or nearly so from a larger supercell of 130 atoms", "program": "VASP 6.6.1, with our DFT code for the band edges and the permittivity, and pydefect 0.10.1 for the correction", "known_error": "Levels of a 4f shell weren't checked against measurement, but in r²SCAN Eu's lay 1.1 and 2.9 eV nearer the valence band, in two crystals, than an empirical model of spectra puts them; formation energies were 0.5 eV off for Schottky and Frenkel pairs, nearly all in halides, and a like calculation of neutral oxygen vacancies was 0.8 eV off; those tests had no larger supercell."}, "notes": ["Where Ce has a partly filled d or f shell, its levels are less sure, since r²SCAN misplaces such a shell. Spin–orbit coupling is left out, though it is strong in the f shell of Ce.", "The remaining notes are on the crystal's structure and ground state.", "In a wide-gap oxide of Ti, V, Nb, Ta, Mo or W, the gap in r²SCAN is typically 0 to 15% below the measured edge of absorption, by our tests."], "caution": "Some of these results are doubtful; see the notes after them.", "values": {"host_band_gap_eV": 3.88, "stable_charges": [2, 1, 0], "further_charges_may_be_stable": true, "transition_levels": [{"charges": "+2/+1", "above_valence_band_eV": 1.62, "below_conduction_band_eV": 2.26}, {"charges": "+1/0", "above_valence_band_eV": null, "below_conduction_band_eV": null}], "formation_energy_with_fermi_level_at_valence_band_top_eV": {"+2": -3.27, "+1": -1.65, "0": null}, "formation_energy_with_fermi_level_in_mid_gap_eV": 0.29, "growth_for_these_energies": {"favours_the_defect": "most", "chemical_potentials_from_elements_at_0_K_eV": {"Ce": -6.16, "Pb": 0.0}, "in_equilibrium_with": ["the phases into which the crystal would decompose, in its place", "elemental Pb", "solid ZrO₂ from the Materials Project", "solid PbTiO₃ from the Materials Project", "solid CeO₂ from the Materials Project"]}, "unpaired_electrons": {"+2": 0, "+1": 1}, "capture_of_a_carrier": {"charge_before": 2, "captures": "electron", "zero_phonon_line_eV": 2.26, "relaxation_energy_eV": 0.87, "mean_phonon_energy_meV": 50, "huang_rhys_factor": 17.4, "classical_barrier_to_nonradiative_capture_eV": 0.56, "emission_peak_if_radiative_eV": 1.39, "emission_width_at_300_K_eV": 0.57}}, "structure": {"cell": {"a": 5.735, "c": 14.245}, "sites": [["Pb", "3a", 0, 0, 0], ["Pb", "3a", 0, 0, 0.4975], ["Zr", "3a", 0, 0, 0.7296], ["Ti", "3a", 0, 0, 0.2297], ["O", "9b", 0.1667, 0.8333, 0.2936], ["O", "9b", 0.1768, 0.8232, 0.7987]], "relaxed_in": "r²SCAN", "starting_structure": "a calculated one from the Materials Project"}, "ground_state": {"method": "r²SCAN", "program": "our DFT code", "energy_above_hull_meV_per_atom": 31, "magnetic_order": "none"}, "notes_on_the_results": {"notes": ["Charges from +2 to 0 were calculated, in a supercell of 60 atoms whose images lie 10.0 Å apart. There, at one mean-value k-point, away from Γ, VASP relaxed 18 defect structures with PBEsol, and then, with r²SCAN, the best at each charge that the defect held. A relaxation stops, often at its first step in the second functional, once it is predicted to gain under 4 meV more in the first or 8 meV in the second, and that gain is counted. One that runs out of steps may have up to 50 meV left. The size correction (after Kumagai and Oba) uses a static permittivity of 30 to 171 by axis. Each of two sites of Pb had its own search through the charges. The numbers here are for the site Pb2, on which the defect costs least in PBEsol at a charge of +2.", "Aligned by the mean electrostatic potential, HSE06's valence-band top lies 0.43 eV below r²SCAN's, and its conduction-band bottom 0.46 eV above r²SCAN's, whose gap is 2.99 eV with the supercell's settings. These values leave out spin–orbit coupling, which narrows the ground state's gap by 0.04 eV. Unless it is said below, a deep level stays put while those edges move, so its depth changes by that edge's shift.", "With r²SCAN, VASP also relaxed the states that are stable or nearly so in a larger supercell, of 130 atoms whose images lie 12.8 Å apart, and corrected them likewise. That changed their energies by −0.14 eV at +2, −0.08 eV at +1 and −0.10 eV at 0. The results include those changes, while the structures, the relaxation that follows a capture and any other state's energy are the first cell's. Counting from the valence-band top, the first cell alone gave (+2/+1) at 1.56 eV; (+1/0) not settled.", "The level (+1/0) isn't given: a further electron may well be held like the one before it, but this method can't show how deeply. It isn't known whether the defect can turn negative.", "At a charge of +2, it has 7 O at 2.33 to 3.03 Å, where Pb had 9 O at 2.48 to 2.91 Å. At a charge of +1, with one unpaired electron and 97% of the atoms' spin on one Ce, it has 9 O at 2.50 to 3.09 Å, where Pb had 9 O at 2.48 to 2.91 Å.", "These energies put the crystal 31 meV per atom above its competing phases of other formulas, so it is taken as level with them, which narrows the chemical potentials' range or fixes them.", "At a charge of +2 the defect can capture an electron from the conduction-band bottom, which frees 2.26 eV. The atoms then move, by 3.0 amu^½ Å in mass-weighted distance, and give 0.87 eV to phonons, so the emission peaks at 1.39 eV. Of that relaxation, 0.29 eV is the correction for the cell's size, mostly for the ions' polarisation beyond it. The motion and its forces are only those within the cell. By the forces that set off that motion, the phonons' mean energy is 50 meV, and so the Huang–Rhys factor is 17. That makes the band 0.49 eV wide at half its height in the cold, and 0.57 eV at 300 K. The two states' parabolas cross 0.56 eV up, which is the classical barrier to capture without light. Any error in HSE06's gap passes into these energies. Stiff modes rule the phonons' mean energy, so the Huang–Rhys factor is a lower bound. This isn't the light of a transition within Ce's own d or f shells, which wasn't calculated. The electron is taken from its band's edge, though by this method it first traps itself in this crystal, by 0.39 eV, which would lower the zero-phonon line by as much. In our tests in GaN, this method's emission peaks were 0.15 to 0.9 eV too low.", "The levels on the other site are only for information, and are from r²SCAN's energies in the first supercell, counted from HSE06's valence-band top. On Pb1 it costs 0.06 eV more in mid-gap, and has (+2/+1) at 1.45 eV; (+1/0) at 3.85 eV.", "These further numbers aren't settled. By r²SCAN's own states, at +2, +1 and 0, (+1/0) lies 0.14 eV inside the conduction band.", "These numbers aren't settled, and are only for information. With the Fermi level at the valence-band top, the formation energy came out at 2.23 eV or less at a charge of 0. A bound isn't a run's energy, but that of the next charge with a weakly bound carrier added.", "O₂ is taken as no richer than at 1000 K and 1 bar, and all else is at 0 K. With the Fermi level less than 1.65 eV above the valence-band top its energy is below zero, so it would form until it had pushed the Fermi level back.", "Places off the site weren't searched at a charge of +2, and so small an ion may lie lower at one. Only the nearest neighbours are listed, so longer bonds may be left out. An element's sites are numbered in the order in which the structure lists them. In such a compound of Pb and Ti, HSE06's gap may be too wide as well as too narrow, and the levels' depths err with it. The edges' error also passes into the formation energies of charged states, and of those with a shallow or localised carrier.", "The remaining notes are on the crystal's structure and ground state.", "Another structure of this formula, one from the Materials Project in space group P4mm, lies 10 meV per atom below the crystal."]}, "run_times": {"this_property": ["Our DFT code, r²SCAN single point (10 atoms, 4×4×4 k-mesh): 6 s on 4 vCPUs (AMD EPYC).", "Our DFT code, HSE06 single point with band energies (10 atoms, 50 k-points, bands at 3 k-points): 34 s on 16 vCPUs (AMD EPYC).", "Our DFT code, r²SCAN single point with band energies (10 atoms, 5×5×5 k-mesh, bands at 4 k-points): 7 s on 4 vCPUs (AMD EPYC).", "Our DFT code, r²SCAN DFPT Γ-point phonons, permittivity and Born charges with their ground state (10 atoms, 4×4×4 k-mesh, 4×4×4 k-mesh for the density and further k-points of its own for the field's response): 17 s on 16 vCPUs (AMD EPYC).", "Our DFT code, r²SCAN DFPT Γ-point phonons with their ground state (10 atoms, 320 k-points): 36 s on 16 vCPUs (AMD EPYC).", "pydefect, finite-size charge corrections, 14 runs: 2 to 4 s each on 4 vCPUs, summing to 34 s.", "Its runs, timed or not, include those on the perfect crystal, and any on an element, but not those behind its hull of competing phases."]}}